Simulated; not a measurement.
{"material": "P4/mmm TiAlN₂(001) [rock salt (100)] on P6₃/mmc WB₂(10-12)", "family": "joints between two conductors", "design": {"substrate": "WB2", "film": "TiAlN2", "fit": 1}, "method": "One abrupt interface between two stoichiometric slabs in vacuum, at 0 K, with the film strained to the substrate. Indices are on the axes of each space group's standard setting. Each crystal was relaxed beforehand in r²SCAN+rVV10 in VASP. The learned potential PET-MAD ranked its faces and endings, and with D3 chose the arrangement, and but for magnetic metals and some other magnets set the film's thinning and inner displacements and each slab's far face, which DFT holds as they are. r²SCAN+rVV10 in our DFT code (PAW, 480 eV, dipole correction) relaxed up to 6 Å on each side of the interface, and the same atoms of each slab alone, for up to three pairs of endings. The values are those of the pair with the highest work of separation less the cost of its two cuts, which is the potential's less what the bare slabs gain in DFT.", "check_against_measurements": {"summary": "The works were compared with published values for 30 pairs. The 6 pairs of solid elements, whose values rest on estimated surface energies, were 0.27 J/m² off (root mean square), but the 24 of a metal on a carbide, nitride or boride, mostly measured as liquid drops and then raised by 28% (the median by which the solid metals' calculated surface energies exceed their liquids' measured surface tensions), were 1.3 J/m² too high on average, and their differences hardly beat predicting none (1.15 against 1.26 J/m²). The work functions of 41 faces, nearly all of elements, were 0.31 eV off, and 0.11 eV too low on average. Works between other compounds, and the distance, are unchecked. About a fifth of the library was added after this comparison: most of its magnets, ordered alloys and semimetals, every crystal of over 24 atoms, and those with Pr, Nd or a noble gas.", "properties": {"work of separation": {"bar": "missed, with an error in a change of 1.18 J/m², against a bar of 0.45 and 1.44 for predicting no change", "least_change_taken_as_resolved": "1.45 J/m²"}, "contact potential": {"bar": "missed, with an error in a change of 0.41 eV, against a bar of 0.30 and 0.82 for predicting no change", "least_change_taken_as_resolved": "0.45 eV"}}}, "warnings": ["Under this face, TiAlN₂'s ordered cell has planes with unlike shares of Al and Ti, where a random alloy's are alike. So its bare levels and the values belong to this ordering and ending, and needn't be the alloy's.", "TiAlN₂ is a small ordered cell, which stands for a crystal whose mixed atoms are usually disordered.", "Nothing tests how far the two crystals would react in time, or whether this interface could be grown. Other faces, endings or oxygen contents can give very different values."], "substrate": {"formula": "WB2", "space_group": "P6_3/mmc", "lattice_lengths_A": [3.006, 3.006, 13.93], "face": "(10-12)", "cells_in_the_ending": 1, "outer_planes_before_relaxing": "WB, WB₂ at 0.7 Å, WB₃ at 1.2 Å, B₂ at 1.7 Å", "on_the_relaxed_bare_face": "each element's outermost atom lies at a depth of 0.0 Å for B and 0.1 Å for W", "bare_work_function_eV": 4.76}, "film": {"formula": "TiAlN2", "space_group": "P4/mmm", "lattice_lengths_A": [2.923, 2.923, 4.207], "face": "(001)", "cells_in_the_ending": 1, "outer_planes_before_relaxing": "TiN, AlN at 2.1 Å", "on_the_relaxed_bare_face": "each element's outermost atom lies at a depth of 0.0 Å for N, 0.0 Å for Ti and 2.0 Å for Al", "note": "The lattice lengths are the unstrained crystal's, and the bare levels the strained film's.", "bare_work_function_eV": 1.75}, "fit": "5 cells of TiAlN₂(001) on 1 of WB₂(10-12), with [100] along [1-210], in 44.7 Å² and 120 atoms; the film is strained by +2.8% and +1.7% in the plane and −1.2% along its normal", "values": {"work_of_separation_J_per_m2": 3.43, "shortest_distance_across_A": 2.11, "contact_potential_eV": -3.01}, "standard_errors": {}, "definitions": {"work_of_separation_J_per_m2": "The energy to part the interface into two relaxed slabs, with the film still strained.", "shortest_distance_across_A": "The shortest distance between an atom of the substrate and one of the film.", "contact_potential_eV": "The film's work function less the substrate's, on the bare faces that join."}, "search": ["the learned potential PET-MAD, with D3's dispersion, relaxed 32 placings of 2 pairs of endings, and has a work of separation of 3.33 J/m² for this one", "WB₂ ends, before relaxing and in one cell of its face, in WB, WB₂ at 0.7 Å, WB₃ at 1.2 Å, B₂ at 1.7 Å", "TiAlN₂ ends, before relaxing and in one cell of its face, in TiN, AlN at 2.1 Å", "TiAlN₂'s indices are on its ordered cell's axes, and its (001) is the (100) face of its parent rock salt"], "other_endings": ["in the same DFT with TiAlN₂ ending in AlN, TiN at 2.1 Å, which ranks 0.57 J/m² behind: contact potential −2.02 eV and work of separation 2.86 J/m², with a bare work function of 2.74 eV for TiAlN₂ and N–W nearest across (its joined cell's furthest atom, of Al, moved 1.45 Å; less sure, for a rearranged joined cell and the start of a reaction or of mixing)"], "bonding": "shortest distance across 2.11 Å (N–W, the film's atom first); contacts within 1.17 times their covalent radii and 0.7 Å of both atoms' shortest: N–W 4.5 per nm² at 2.11–2.30 Å, Ti–B 15.7 per nm² at 2.29–2.75 Å, Ti–W 11.2 per nm² at 2.75–2.99 Å", "structure": {"cell_A": [[3.006, 0.0, 0.0], [0.0, 14.871, 0.0], [0.0, 0.0, 38.4]], "symbols": "W B B B W B B W B B B W W B B B W B B W B B B W W B B B W B B W B B B W W B B B W B B W B B B W W B B B W B B W B B B W Al N Ti N Al N Ti N Al N Ti N Al N Ti N Al N Ti N Al N Ti N Al N Ti N Al N Ti N Al N Ti N Al N Ti N Al N Ti N Al N Ti N Al N Ti N Al N Ti N Al N Ti N", "substrate_atoms": 60, "positions_from_the_learned_potential_A": [[3.0, 12.55, 7.36], [1.5, 14.2, 7.4], [1.5, 3.63, 7.99], [3.01, 10.49, 8.23], [0.0, 5.32, 8.15], [1.5, 7.04, 8.16], [0.0, 14.77, 7.83], [1.51, 1.43, 8.59], [1.5, 11.23, 8.44], [0.0, 3.16, 8.63], [0.0, 7.45, 8.85], [1.51, 9.16, 9.32], [1.5, 13.33, 9.62], [3.01, 0.2, 9.83], [3.0, 4.43, 10.2], [1.5, 11.26, 10.41], [1.5, 6.19, 10.42], [0.0, 7.95, 10.64], [1.5, 0.52, 10.66], [3.01, 2.32, 10.95], [3.0, 12.16, 10.95], [1.5, 4.09, 11.2], [1.5, 8.26, 11.47], [0.0, 10.06, 11.73], [0.0, 14.22, 12.05], [1.5, 1.14, 12.29], [1.5, 5.31, 12.58], [3.01, 12.14, 12.81], [0.0, 7.08, 12.85], [1.5, 8.88, 13.1], [0.0, 1.44, 13.1], [1.5, 3.24, 13.36], [1.5, 13.05, 13.4], [0.0, 5.0, 13.62], [0.0, 9.16, 13.9], [1.5, 10.96, 14.14], [1.5, 0.27, 14.47], [3.01, 2.07, 14.73], [3.0, 6.19, 15.03], [1.5, 13.05, 15.22], [1.5, 7.94, 15.27], [0.0, 9.76, 15.5], [1.5, 2.38, 15.56], [3.01, 4.12, 15.85], [3.0, 13.96, 15.77], [1.5, 5.87, 16.1], [1.5, 10.07, 16.3], [3.01, 11.86, 16.51], [0.0, 1.18, 16.9], [1.5, 2.9, 17.28], [1.5, 7.08, 17.47], [3.01, 13.97, 17.61], [3.01, 8.85, 17.6], [1.5, 10.58, 17.99], [0.0, 3.21, 18.06], [1.5, 4.95, 18.34], [1.5, 14.83, 18.12], [3.01, 6.79, 18.39], [0.0, 10.94, 18.69], [1.5, 12.72, 18.75], [1.51, 13.41, 30.95], [3.0, 11.92, 31.04], [0.0, 11.92, 28.92], [1.5, 13.41, 28.9], [1.5, 13.41, 26.86], [0.0, 11.92, 26.86], [0.0, 11.96, 24.8], [1.5, 13.44, 24.82], [1.51, 13.49, 22.69], [3.0, 11.95, 22.85], [0.0, 11.78, 20.83], [1.5, 13.38, 20.76], [1.51, 10.44, 30.95], [3.0, 8.95, 31.04], [0.0, 8.95, 28.92], [1.5, 10.43, 28.9], [1.5, 10.43, 26.86], [0.0, 8.95, 26.86], [3.01, 8.92, 24.82], [1.5, 10.44, 24.86], [1.5, 10.38, 22.87], [3.0, 8.91, 22.86], [3.0, 8.93, 20.57], [1.5, 10.35, 21.0], [1.51, 7.46, 30.95], [3.0, 5.97, 31.04], [0.0, 5.97, 28.92], [1.5, 7.46, 28.9], [1.5, 7.46, 26.86], [0.0, 5.97, 26.86], [3.01, 5.94, 24.79], [1.5, 7.43, 24.85], [1.5, 7.47, 22.79], [3.0, 5.94, 22.77], [3.0, 6.07, 20.63], [1.5, 7.5, 20.89], [1.51, 4.49, 30.95], [3.0, 3.0, 31.04], [0.0, 3.0, 28.92], [1.5, 4.49, 28.9], [1.5, 4.49, 26.86], [0.0, 3.0, 26.86], [3.01, 2.99, 24.75], [1.5, 4.47, 24.82], [1.5, 4.49, 22.67], [3.0, 3.03, 22.67], [3.0, 3.07, 20.47], [1.5, 4.56, 20.62], [1.51, 1.51, 30.95], [3.0, 0.02, 31.04], [0.0, 0.02, 28.92], [1.5, 1.51, 28.9], [1.5, 1.51, 26.86], [0.0, 0.02, 26.86], [0.0, 0.06, 24.77], [1.5, 1.53, 24.81], [1.51, 1.48, 22.57], [3.01, 0.05, 22.72], [0.0, 0.05, 20.11], [1.5, 1.58, 20.64]], "relaxed_positions_A": [[3.0, 12.55, 7.36], [1.5, 14.2, 7.4], [1.5, 3.63, 7.99], [3.01, 10.49, 8.23], [0.0, 5.32, 8.15], [1.5, 7.04, 8.16], [0.0, 14.77, 7.83], [1.51, 1.43, 8.59], [1.5, 11.23, 8.44], [0.0, 3.16, 8.63], [0.0, 7.45, 8.85], [1.51, 9.16, 9.32], [1.5, 13.33, 9.62], [3.01, 0.2, 9.83], [3.0, 4.43, 10.2], [1.5, 11.26, 10.41], [1.5, 6.19, 10.42], [0.0, 7.95, 10.64], [1.5, 0.52, 10.66], [3.01, 2.32, 10.95], [3.0, 12.16, 10.95], [1.5, 4.09, 11.2], [1.5, 8.26, 11.47], [0.0, 10.06, 11.73], [0.0, 14.22, 12.05], [1.5, 1.14, 12.29], [1.5, 5.31, 12.58], [3.01, 12.14, 12.81], [0.0, 7.08, 12.85], [1.5, 8.88, 13.1], [0.0, 1.44, 13.1], [1.5, 3.24, 13.36], [1.5, 13.05, 13.4], [0.0, 5.0, 13.62], [-0.0, 9.16, 13.91], [1.5, 10.97, 14.15], [1.5, 0.28, 14.49], [3.01, 2.07, 14.74], [3.01, 6.2, 15.04], [1.5, 13.05, 15.23], [1.5, 7.96, 15.29], [-0.0, 9.77, 15.52], [1.5, 2.39, 15.58], [3.01, 4.13, 15.87], [3.01, 13.95, 15.78], [1.5, 5.9, 16.09], [1.5, 10.08, 16.32], [3.01, 11.86, 16.54], [-0.0, 1.21, 16.95], [1.5, 2.93, 17.3], [1.5, 7.1, 17.5], [3.01, 13.96, 17.63], [3.01, 8.88, 17.62], [1.5, 10.6, 18.02], [-0.0, 3.25, 18.07], [1.5, 4.99, 18.35], [1.5, 14.83, 18.11], [3.01, 6.81, 18.42], [-0.0, 10.95, 18.73], [1.5, 12.76, 18.79], [1.5, 13.4, 31.02], [3.0, 11.91, 31.1], [-0.0, 11.91, 28.99], [1.5, 13.4, 28.97], [1.5, 13.4, 26.93], [-0.0, 11.91, 26.93], [-0.0, 11.96, 24.87], [1.5, 13.44, 24.88], [1.5, 13.49, 22.74], [3.01, 11.93, 22.91], [-0.0, 11.77, 20.88], [1.5, 13.35, 20.82], [1.5, 10.43, 31.02], [3.0, 8.94, 31.1], [-0.0, 8.94, 28.99], [1.5, 10.43, 28.97], [1.5, 10.43, 26.93], [-0.0, 8.94, 26.93], [3.01, 8.91, 24.9], [1.5, 10.43, 24.92], [1.5, 10.36, 22.93], [3.01, 8.91, 22.91], [3.01, 8.95, 20.62], [1.5, 10.35, 21.05], [1.5, 7.45, 31.02], [3.0, 5.96, 31.1], [-0.0, 5.96, 28.99], [1.5, 7.45, 28.97], [1.5, 7.45, 26.93], [-0.0, 5.96, 26.93], [3.01, 5.92, 24.86], [1.5, 7.42, 24.9], [1.5, 7.45, 22.83], [3.01, 5.92, 22.8], [3.01, 6.1, 20.62], [1.5, 7.51, 20.94], [1.5, 4.48, 31.02], [3.0, 2.99, 31.1], [-0.0, 2.99, 28.99], [1.5, 4.48, 28.97], [1.5, 4.48, 26.93], [-0.0, 2.99, 26.93], [3.01, 2.98, 24.82], [1.5, 4.46, 24.87], [1.5, 4.46, 22.66], [3.01, 3.02, 22.7], [3.01, 3.03, 20.38], [1.5, 4.55, 20.61], [1.5, 1.51, 31.02], [3.0, 0.02, 31.1], [-0.0, 0.02, 28.99], [1.5, 1.5, 28.97], [1.5, 1.5, 26.93], [-0.0, 0.02, 26.93], [-0.0, 0.06, 24.84], [1.5, 1.52, 24.86], [1.5, 1.5, 22.59], [3.01, 0.05, 22.75], [-0.0, 0.03, 20.21], [1.5, 1.54, 20.64]], "largest_force_eV_per_A": 0.051}, "run_times": ["structure search with the learned potential PET-MAD and D3 (120 atoms): 209 s on 16 vCPUs (AMD EPYC).", "r²SCAN+rVV10 relaxation of a slab in our DFT code, 5 runs (60 to 120 atoms): 57 to 239 s each on 16 vCPUs (AMD EPYC, Intel Xeon).", "r²SCAN+rVV10 single point of a slab in our DFT code, 5 runs (60 to 120 atoms): 26 to 116 s each on 16 vCPUs (AMD EPYC)."]}